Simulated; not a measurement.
{"formula": "LaScTe3", "space_group": "Pnma", "property": "spin–orbit splittings at the band edges", "method": {"name": "r²SCAN with spin–orbit coupling", "program": "dft", "known_error": "In our tests on 11 semiconductors with no atom heavier than tellurium, r²SCAN's split-off energies were typically 5% under the measured ones (in Carrier and Wei, arXiv:cond-mat/0403409), while its gaps are usually too narrow, and its spin splittings have had only one test against measurement (Sakano et al., arXiv:1205.3005)."}, "notes": ["The bands, and so the gap, were made self-consistent with spin–orbit coupling, with no atom moved."], "caution": "The crystal's structure or ground state is in some doubt; see the notes after the results.", "structure": {"cell": {"a": 9.095, "b": 4.366, "c": 15.2}, "sites": [["La", "4c", 0.0909, 0.25, 0.1729], ["Sc", "4c", 0.3429, 0.25, 0.9503], ["Te", "4c", 0.1888, 0.25, 0.7866], ["Te", "4c", 0.3452, 0.25, 0.5126], ["Te", "4c", 0.4772, 0.25, 0.1184]], "relaxed_in": "r²SCAN+rVV10", "starting_structure": "a calculated one from the Alexandria database"}, "values": {"r²SCAN_gap_without_the_coupling_eV": 0.06, "r²SCAN_gap_with_the_coupling_eV": 0.0}, "ground_state": {"method": "r²SCAN+rVV10", "program": "dft", "energy_above_hull_meV_per_atom": 28, "magnetic_order": "none"}, "notes_on_the_results": {"notes": ["With the coupling any gap is under 0.05 eV in this functional, so there are no band edges to tell of.", "HSE06 with the coupling keeps a gap, of 0.10 eV.", "The remaining notes are on the crystal's structure and ground state.", "Another structure of this formula, one built by analogy with a form of LaScO₃, in space group Pnma too but with its atoms arranged differently, lies 26 meV per atom below the crystal.", "In r²SCAN+rVV10, a gap as narrow as this crystal's is often half the real one, or less.", "Spin–orbit coupling takes the ground state's density of states at the Fermi level from 0.00 to 0.03 per eV per atom."]}, "run_times": {"this_property": ["r²SCAN single point, 2 runs (20 atoms): 15 s (16 k-points) and 37 s (72 k-points) on 4 vCPUs (AMD EPYC).", "r²SCAN single point with band energies, 5 runs (20 atoms, 36 k-points): from 15 s (bands at 26 k-points) to 31 s (bands at 72 k-points) on 16 vCPUs (AMD EPYC), summing to 1.8 min.", "r²SCAN+SOC single point with band energies (20 atoms, 30 k-points, with a search for the band edges over many further k-points): 1.9 min on 16 vCPUs (AMD EPYC).", "Together these used 63 vCPU-minutes."]}}